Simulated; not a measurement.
{"formula": "BaPdCr2O8", "space_group": "P-3", "property": "core-level binding energy in X-ray photoemission", "of": {"line": "Cr 2p3/2"}, "method": {"name": "HSE06 without the valence electrons' spin–orbit coupling, with a core electron taken out of one atom in a supercell of 36 atoms, and the valence electrons relaxed (ΔSCF)", "program": "dft", "known_error": "In our tests without moments, this calculation in HSE06 put 15 measured lines of elements past Ti too low by 0.4 to 2.8 eV, so only differences between one element's crystals should be set against measurements."}, "notes": ["The spins were started in the crystal's ferromagnetic order.", "Counted from the valence band's top, an energy tells as much of that top as of the atom's charge, and a spectrum that is counted from the Fermi level would lie higher.", "The energies are the calculation's own, with no measured line to set their scale. In the supercell, the DFT code's search for a lower state of the electrons was off. Satellites, vibrations and surfaces are left out.", "The remaining notes are on the crystal's structure and ground state.", "r²SCAN can choose the wrong magnetic order, or give one to a crystal that really has none."], "caution": "The crystal's structure or ground state is in some doubt; see the notes after the results.", "structure": {"cell": {"a": 5.247, "c": 7.489}, "sites": [["Ba", "1a", 0, 0, 0], ["Pd", "1b", 0, 0, 0.5], ["Cr", "2d", "1/3", "2/3", 0.2526], ["O", "2d", "1/3", "2/3", 0.0343], ["O", "6g", 0.0697, 0.3399, 0.3181]], "relaxed_in": "r²SCAN", "starting_structure": "a calculated one from the Alexandria database"}, "values": {"binding_energy_from_the_valence_band_top_eV": 576.05, "counted_from": "the valence band's top"}, "ground_state": {"method": "r²SCAN", "program": "dft", "energy_above_hull_meV_per_atom": 40, "magnetic_order": "ferromagnetic", "kind_of_order_is_decided_in_this_method": false}, "notes_on_the_results": {"notes": ["The same calculation in plain r²SCAN gives 579.66 eV. Part of that difference is the core's own, and alike in all of the element's crystals.", "The hole leaves the supercell charged. The DFT code adds 0.49 eV for its periodic images, with the electrons' permittivity of 4.6 to 5.6 that it gives in PBEsol+U.", "The energies include +0.06 eV, by which a finer search of the k-points moves their zero in the ground state's own functional.", "The remaining notes are on the crystal's structure and ground state.", "The magnetic order is undecided, since the lowest states are too close to rank with confidence.", "The gap depends on the order: in r²SCAN and on the same k-points, another state, with opposed spins and no net moment, has a gap that is 0.06 eV wider.", "Without a U, the gap in r²SCAN of a compound with moments on an open d shell can be several times too narrow."]}, "run_times": {"this_property": ["HSE06 single point (12 atoms, 48 k-points, spin-polarised): 19 s on 16 vCPUs (AMD EPYC).", "PBEsol+U DFPT permittivity and Born charges with their ground state (12 atoms, 192 k-points, further k-points of its own for the field's response, spin-polarised): 32 s on 16 vCPUs (AMD EPYC).", "pydefect, image-charge correction: 2 s on 4 vCPUs (AMD EPYC).", "HSE06 ΔSCF core-level binding energy from a ground state and a core-hole run (36 atoms, 16 k-points, spin-polarised): 13 min on 16 vCPUs (AMD EPYC).", "r²SCAN single point (12 atoms, 48 k-points, spin-polarised): 10 s on 4 vCPUs (Intel Xeon).", "r²SCAN ΔSCF core-level binding energy from a ground state and a core-hole run (36 atoms, 16 k-points, spin-polarised): 71 s on 16 vCPUs (Intel Xeon).", "Together these used 3.9 vCPU-hours."]}}